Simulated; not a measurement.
{"formula": "K2ThMo3O12", "space_group": "C2/c", "property": "electric field gradients and quadrupole couplings", "method": {"name": "r²SCAN", "program": "dft", "known_error": "In our tests on 74 crystals, 83 quadrupole couplings of various elements lay typically 10% from the measured ones, and within 25% four times in five, though small ones can be far off."}, "notes": ["The gradients are for atoms at rest. Vzz is the tensor's principal value of largest size. A coupling is the size of eQVzz/h, for the isotope's tabulated quadrupole moment Q (Stone, IAEA, INDC(NDS)-0833, 2021). A site's number counts its element's sites in the structure's order.", "Spin–orbit coupling is left out, which can move the gradients at and beside Th. In our tests it moved some heavy elements' by next to nothing, and Bi's in Bi₂Se₃ by over half.", "We haven't compared a gradient at Th with measurement, so the known error doesn't cover it.", "The remaining notes are on the crystal's structure and ground state.", "In a wide-gap oxide of Ti, V, Nb, Ta, Mo or W, the gap in r²SCAN is typically 0 to 15% below the measured edge of absorption, by our tests."], "caution": "Some of these results are doubtful; see the notes after them.", "structure": {"cell": {"a": 18.284, "b": 12.028, "c": 5.408, "beta": 101.63}, "sites": [["K", "8f", 0.1842, 0.1132, 0.5095], ["Th", "4e", 0, 0.368, 0.25], ["Mo", "4e", 0, 0.0967, 0.25], ["Mo", "8f", 0.1504, 0.3956, 0.8705], ["O", "8f", 0.0449, 0.2044, 0.4642], ["O", "8f", 0.0697, 0.4543, 0.6318], ["O", "8f", 0.0689, 0.024, 0.1318], ["O", "8f", 0.1023, 0.3168, 0.0664], ["O", "8f", 0.204, 0.303, 0.7432], ["O", "8f", 0.2093, 0.4806, 0.089]], "relaxed_in": "r²SCAN", "starting_structure": "a calculated one from the Materials Project"}, "values": {"sites": {"K": {"Vzz_1e21_V_per_m2": 2.41, "asymmetry": 0.74, "Vzz_axis": "at 88° to its shortest bond (to O)", "isotope": "39K", "quadrupole_coupling_size_MHz": 3.51, "highest_NQR_line_MHz": 1.91}, "Th": {"Vzz_1e21_V_per_m2": -11.6, "asymmetry": 0.3, "isotope": "229Th", "quadrupole_coupling_size_MHz": 870, "highest_NQR_line_MHz": 256}, "Mo1": {"Vzz_1e21_V_per_m2": 18.0, "asymmetry": 0.52, "isotope": "95Mo", "quadrupole_coupling_size_MHz": 9.56, "highest_NQR_line_MHz": 2.74}, "Mo2": {"Vzz_1e21_V_per_m2": -8.76, "asymmetry": 0.79, "isotope": "95Mo", "quadrupole_coupling_size_MHz": 4.66, "highest_NQR_line_MHz": 1.28}, "O1": {"Vzz_1e21_V_per_m2": 2.85, "asymmetry": 0.85, "isotope": "17O", "quadrupole_coupling_size_MHz": 1.77, "highest_NQR_line_MHz": 0.479}, "O2": {"Vzz_1e21_V_per_m2": 3.59, "asymmetry": 0.52, "isotope": "17O", "quadrupole_coupling_size_MHz": 2.22, "highest_NQR_line_MHz": 0.635}, "O3": {"Vzz_1e21_V_per_m2": -2.96, "asymmetry": 0.3, "isotope": "17O", "quadrupole_coupling_size_MHz": 1.83, "highest_NQR_line_MHz": 0.54}, "O4": {"Vzz_1e21_V_per_m2": -2.59, "asymmetry": 0.75, "isotope": "17O", "quadrupole_coupling_size_MHz": 1.6, "highest_NQR_line_MHz": 0.441}, "O5": {"Vzz_1e21_V_per_m2": -1.5, "asymmetry": 0.56, "isotope": "17O", "quadrupole_coupling_size_MHz": 0.929, "highest_NQR_line_MHz": 0.264}, "O6": {"Vzz_1e21_V_per_m2": 2.63, "asymmetry": 0.7, "isotope": "17O", "quadrupole_coupling_size_MHz": 1.63, "highest_NQR_line_MHz": 0.452}}}, "ground_state": {"method": "r²SCAN", "program": "dft", "energy_above_hull_meV_per_atom": 55, "magnetic_order": "none"}, "notes_on_the_results": {"notes": ["Where the asymmetry is near 1, Vzz's sign and axis say little.", "The remaining notes are on the crystal's structure and ground state.", "The crystal lies 55 meV per atom above another structure of this formula, a measured one (COD 2020751) in space group C2/c too but with its atoms arranged differently."]}, "run_times": {"this_property": ["r²SCAN single point with electric field gradients (36 atoms, 60 k-points): 11 s on 16 vCPUs (AMD EPYC)."]}}